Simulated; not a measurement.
{"formula": "CuGaTeSe", "space_group": "I2_12_12_1", "property": "surface energy and band edges", "of": {"face": "(0 1 1)", "terminations": ["Se, with Ga at 0.68 Å beneath it as cut", "Cu, with Te at 0.58 Å beneath it as cut"]}, "method": {"name": "r²SCAN+rVV10 on a slab, with HSE06 for the band edges that are marked so", "program": "dft", "known_error": "In our tests on ten faces, ionisation energies were on average 0.4 eV off in HSE06 and 0.8 in r²SCAN, and up to 1.1 and 1.7 too low (MgO), and seven faces' affinities 0.3 and 0.4 eV off on average, and up to 0.9 and 1.2; the surface energy is untested."}, "notes": ["The cut breaks 5.4 Cu–Se (2.42 Å), 2.7 Cu–Te (2.54 Å) and 2.7 Ga–Te (2.60 Å) bonds per nm², for the two new faces together.", "The slab's two sides differ, so its energy and stress are their means, and any pair of numbers is in the order of the terminations.", "The slab is bare and stoichiometric. A learned potential (PET-OMat) chose its cut and starting positions, from which r²SCAN+rVV10 relaxed it, with its middle held. A reconstruction may have been missed.", "The remaining notes are on the crystal's structure and ground state.", "r²SCAN+rVV10 puts Cu's and Ag's filled d levels too high, so such a compound's gap is typically 0.6 to 1.1 eV too narrow, and can close.", "With spin–orbit coupling a gap in r²SCAN+rVV10 is usually too narrow, so it needn't be nearer the real one than the gap without."], "caution": "Some of these results are doubtful; see the notes after them.", "structure": {"cell": {"a": 5.789, "b": 5.816, "c": 11.484}, "sites": [["Cu", "4c", 0, 0.25, 0.1121], ["Ga", "4c", 0, 0.25, 0.6184], ["Te", "4a", 0.7656, 0, 0.25], ["Se", "4b", 0.25, 0.0001, 0]], "relaxed_in": "r²SCAN+rVV10", "starting_structure": "a calculated one from the Materials Project", "slab": {"atoms": 32, "thickness_A": 20.8, "surface_cell": {"a": 5.79, "b": 7.06, "gamma": 65.8}}}, "values": {"mean_surface_energy_J_per_m2": 0.53, "ionisation_energy_eV": [5.06, 4.85], "electron_affinity_eV": [4.5, 4.29], "ionisation_energy_hse06_eV": [5.45, 5.26], "electron_affinity_hse06_eV": [4.23, 4.04], "mean_tensile_surface_stress_averaged_over_directions_N_per_m": 0.3, "outer_atoms_move_out_from_slab_middle_A": [{"Se": -0.2}, {"Cu": -0.98}]}, "ground_state": {"method": "r²SCAN+rVV10", "program": "dft", "energy_above_hull_meV_per_atom": 24, "magnetic_order": "none"}, "notes_on_the_results": {"notes": ["Relaxing moves Cu atoms by up to 1.3 Å, so the values are of a face that has rearranged, and may no longer end as it was cut.", "The values leave out spin–orbit coupling, which takes the crystal's gap from 0.56 to 0.44 eV, and can move both band edges."]}, "run_times": {"this_property": ["The learned potential PET-OMat, first guess at the structure, which DFT may not use (8 atoms): 7 s on 4 vCPUs (Intel Xeon).", "The learned potential PET-OMat, screening and relaxations of candidate slabs, 3 runs (at most 128 atoms): from 44 s (1 face) to 4.9 min (14 faces) on 16 vCPUs (AMD EPYC), summing to 6.5 min.", "r²SCAN+rVV10 single point, 9 runs (cell with vacuum): from 10 s (24 atoms, 9 k-points) to 42 s (40 atoms, 16 k-points) on 16 vCPUs, summing to 3.7 min.", "r²SCAN+rVV10 single point, 6 runs: from 17 s (8 atoms, 140 k-points) to 69 s (24 atoms, 20 k-points, cell with vacuum) on 4 vCPUs, summing to 4.7 min.", "r²SCAN+rVV10 relaxation in a fixed cell, 3 runs (24 atoms, 16 k-points, cell with vacuum): from 73 s (5 steps) to 1.8 min (6 steps) on 4 vCPUs, summing to 4.6 min.", "r²SCAN+rVV10 relaxation in a fixed cell, 3 runs (16 k-points, cell with vacuum): from 60 s to 2.0 min (both of those: 32 atoms, 5 steps) on 16 vCPUs, summing to 4.2 min.", "r²SCAN+rVV10 single point with band energies, 3 runs (cell with vacuum): from 45 s (32 atoms, 20 k-points, bands at 29 k-points) to 1.8 min (40 atoms, 16 k-points, bands at 20 k-points) on 16 vCPUs, summing to 4.2 min.", "r²SCAN+rVV10 single point with band energies, 2 runs (8 atoms, bands at 1 k-point): 8 s (75 k-points) and 10 s (5×5×5 k-mesh) on 4 vCPUs (AMD EPYC).", "HSE06 single point with band energies (8 atoms, 75 k-points, bands at 1 k-point): 29 s on 16 vCPUs (AMD EPYC).", "HSE06 single point, 3 runs (24 atoms, 9 k-points, cell with vacuum): 47 s to 2.1 min each on 16 vCPUs, summing to 4.4 min.", "Together these used 6.9 vCPU-hours.", "These runs were for 3 cuts of its faces together."]}}